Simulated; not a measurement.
{"formula": "Tl2CdSnSe4", "space_group": "I-42m", "property": "relaxed structure and ground state", "method": {"name": "PBE", "program": "VASP 6.6.1", "in_general": "The crystal is relaxed with density functional theory in VASP, a plane-wave PAW code, using PBE, a GGA functional, with spin. DFT starts from a learned potential's guess (PET-MAD or PET-OMat) where that lies near the starting structure, and from the starting structure too where the guess goes far. A few collinear magnetic orders are tried wherever a moment survives, and the relaxation keeps the starting symmetry unless such an order lowers it. All this is at 0 K, for perfectly ordered crystals, without zero-point energy, spin–orbit coupling, a Hubbard U or long-range dispersion forces. VASP gives the energies, forces and stresses, and our own optimiser moves the atoms and the cell, with the stress corrected for the finite cutoff.", "caveats": ["Spin–orbit coupling, which is left out, may narrow or close this gap. In our tests on 202 insulators with thallium, pooled over methods from PBE and r²SCAN to hybrids and G₀W₀, it took 0.15 eV off the gap in the median, and up to 1.0."]}, "values": {"volume_Å3_per_atom": 29.83, "density_g_per_cm3": 6.65, "formation_energy_eV_per_atom": -0.459, "band_gap_eV": 0.76, "least_direct_gap_eV": 0.76, "magnetic_order": "none"}, "structure": {"cell": {"a": 8.261, "c": 6.994}, "sites": [["Tl", "4c", 0, 0.5, 0], ["Cd", "2a", 0, 0, 0], ["Sn", "2b", 0, 0, 0.5], ["Se", "8i", 0.1709, 0.1709, 0.2658]], "relaxed_in": "PBE", "starting_structure": "a calculated one, made by putting other elements into a structure from the Materials Project or the Crystallography Open Database and relaxing it with the learned potential PET-OMat", "before_relaxation": {"space_group": "I-42m", "cell": {"a": 8.253, "c": 7.038}, "sites": [["Tl", "4c", 0, 0.5, 0], ["Cd", "2a", 0, 0, 0], ["Sn", "2b", 0, 0, 0.5], ["Se", "8i", 0.1704, 0.1704, 0.2661]]}}, "notes_on_the_results": {"notes": ["Relaxed Tl₂CdSnSe₄: space group I-42m, 8 atoms in the primitive cell, 29.83 Å³ per atom, 6.65 g/cm³", "Neighbours: Tl has 8 Se (4 at 3.47 and 4 at 3.58 Å) and 2 Tl at 3.50 Å. Cd has 4 Se at 2.73 Å [CdSe₄ tetrahedron, angles 94 to 118°]. Sn has 4 Se at 2.58 Å [SnSe₄ tetrahedron, angles 101 to 114°]. Se has 1 Sn at 2.58 Å, 1 Cd at 2.73 Å (Sn–Se–Cd 82°) and 4 Tl (2 at 3.47 and 2 at 3.58 Å). The shortest Cd–Sn distance is 3.50 Å.", "Formation energy: −0.459 eV per atom, from hcp Tl (space group P6_3/mmc), hcp Cd (space group P6_3/mmc), grey Sn (space group Fd-3m) and trigonal Se (space group P3_121).", "Magnetism: no moments survive from a start with parallel spins.", "Band gap (PBE): 0.76 eV, direct, at the zone-boundary point k = (1, 0, 0). Spin–orbit coupling, which is left out, may narrow or close this gap. In our tests on 202 insulators with thallium, pooled over methods from PBE and r²SCAN to hybrids and G₀W₀, it took 0.15 eV off the gap in the median, and up to 1.0. Here k is in the reciprocal axes of the conventional cell."]}, "run_times": {"this_calculation": ["The learned potential PET-MAD, first guess at the structure, which DFT may not use (8 atoms): 13 s on 4 vCPUs (AMD EPYC).", "VASP, PBE single point (8 atoms, 3×3×3 k-mesh, spin-polarised, light settings): 40 s on 16 vCPUs (Intel Xeon).", "The learned potential PET-OMat, finite-difference Hessian to precondition DFT's relaxation, 2 runs (8 atoms): 7 to 8 s each on 4 vCPUs (Intel Xeon).", "VASP, PBE relaxation, 2 runs (8 atoms): 47 s (3×3×3 k-mesh, 4 steps) and 3.0 min (5×5×5 k-mesh, 3 steps) on 16 vCPUs (AMD EPYC).", "VASP, PBE single point with band energies (8 atoms, 45 k-points, bands at 39 k-points): 53 s on 16 vCPUs (AMD EPYC).", "Together these used 86 vCPU-minutes."]}}